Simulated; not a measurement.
{"step": "As• + H₂ → As–H + H", "site": "a dangling bond on As, backed by one Al, one Ga and one In", "place": "1.1 Å into the In₀.₅Ga₀.₅As from interface 1, the upper As-terminated (001) face of In₀.₅Ga₀.₅As under Al₂O₃", "stack": "Al₂O₃ on As-terminated In₀.₅Ga₀.₅As(001)", "series": ["a molecule that passivates one dangling bond and frees an H atom (at H106, a dangling bond on As, backed by one Al, one Ga and one In) in a stack of Al₂O₃ on As-terminated In₀.₅Ga₀.₅As(001), by the molecule", "the step X• + H₂ → X–H + H (X is the site's own atom), at the dangling bonds in a stack of Al₂O₃ on As-terminated In₀.₅Ga₀.₅As(001)"], "model": "The clean cell has 247 atoms and is 11.8 × 11.7 Å in the plane. It repeats 20 Å of In₀.₅Ga₀.₅As and 12 Å of amorphous Al₂O₃, with no vacuum. The cell is a periodic stack of 20 Å of In₀.₅Ga₀.₅As(001), at its own r²SCAN lattice in the plane, and 12 Å of amorphous Al₂O₃, of about 3.2 g/cm³. The alloy is ordered, with In and Ga in alternate planes that are normal to the interface. The channel's two faces have 13 As–Al and 4 As–H bonds, and 4 As–As between their own atoms. The film has just enough oxygen to close every shell. The learned potentials NEP89 and PET-MAD melted the film and cooled it over about 110 ps, with restraints that kept the faces' chosen bonds, the layers and a small dipole, and kept it from crystallising. It was chosen from several such quenches for a clean gap and a weak field in the channel, in r²SCAN. r²SCAN made and undid 12 defects in it, to let it settle, and relaxed its atoms and its period. A real interface has many local structures, and this is only one model. Its faces' As was allowed to bond to the film's metal but not to O, which sets a large dipole. Seven As atoms there are threefold. In HSE06 the film's bands, and probably its defects' levels with them, lie 1.7 eV lower against the channel than on a cation-terminated (001) face, and the barrier for electrons is 1.1 eV in place of 2.8. Measured barriers are nearer the latter.", "method": "Plane-wave PAW DFT in our DFT code, with waves that fade out about a cutoff of 510 eV and end at 561, the one k-point (¼, ¼, ¼) and 0.01 eV of Gaussian smearing. A model of springs sketched routes for this step, with its possible partners and the sides from which they meet. A learned potential followed those, and proposed 2 routes. The meta-GGA r²SCAN took a single point at each one's top, and relaxed the ends of each, with all atoms free in a fixed lattice. It ran a climbing-image nudged elastic band of five inner images on 2 of them, and the one with about the lowest top is given, with a preference for the named bonds and for low ends. The screened hybrid HSE06 then relaxed that route's ends and band again. The values in the double range-separated hybrid HISS and the long-range corrected hybrid LC-ωPBE are single points on HSE06's structures. The values in r²SCAN+rVV10 and the GGA RPBE are single points on r²SCAN's structures. The periodic images of each stage's fitted dipole are removed by this study's own model of layered dielectrics. Every functional's start, top and end were solved with a search for lower electronic states. This is one step at one site of one model, and another mechanism can be lower. The energies have no vibrations, tunnelling or temperature.", "known_errors": "Against 10 measured activation energies of H₂'s reaction with dangling bonds and of the H's loss, with zero-point terms, HSE06 was 0.35 eV off on average (16% of their size). That missed our marks, but beat predicting no change between like cases. The others' mean misses were: HISS 0.36 eV (17%), r²SCAN 0.39 eV (18%). At the Si and Ge of a channel, its barriers counted from H₂ in the gas were on average 0.33 eV too low (21%), and its energies to free an H atom 0.48 eV too high (18%). Some of the measured barriers count from H₂ dissolved in the oxide, which could move that first error by 0.1 eV (6%) either way. Those are all in Si, SiGe, SiC or SiO₂, and no other material's, passivant's or step's energy was checked. In 162 cases drawn at random, a wider search from another seed found a top over 0.1 eV lower in r²SCAN for 11, by up to 1.05 eV (65% of its barrier). In 124 cases, VASP's r²SCAN barrier on the same structures differed by 0.01 eV on average (0.9%). A site alone was relaxed once from the clean stack's structure, with no search for lower forms. ", "notes": ["In HSE06 and r²SCAN the H that is given off ends bonded to As104, and not as a free atom.", "In HSE06 the path passes a well of at least 0.23 eV, so it is more than one step, and only one of its tops was climbed."], "conventions": "The reaction energy is the end's less the start's. Each is this route's own local minimum, with the reactants or the products side by side, and their lowest form can lie well under it. Atoms keep their numbers in the clean stack, but for added ones and the site's own H, which follow those, and z runs across the layers. Each near atom is given in one periodic image, so a bond may cross the cell's edge. An IAO charge is an atom's charge in our DFT code's intrinsic atomic orbitals.", "bonds_in_HSE06": {"broken": ["As99–As104", "H248–H249"], "formed": ["As101–H248", "As104–H249"]}, "barrier_eV": {"HSE06": 0.8, "HISS": 0.91, "LC-ωPBE": 1.09, "r²SCAN": 0.68, "r²SCAN+rVV10": 0.68, "RPBE": 0.7}, "reverse_barrier_eV": {"HSE06": 1.09, "HISS": 1.29, "LC-ωPBE": 1.68, "r²SCAN": 1.0, "r²SCAN+rVV10": 0.99, "RPBE": 0.87}, "reaction_energy_eV": {"HSE06": -0.29, "HISS": -0.38, "LC-ωPBE": -0.59, "r²SCAN": -0.31, "r²SCAN+rVV10": -0.31, "RPBE": -0.17}, "eV over the neutral dangling bond alone and H₂ in the gas": {"start": {"HSE06": 0.35, "HISS": 0.3, "LC-ωPBE": 0.27, "r²SCAN": 0.31, "r²SCAN+rVV10": 0.22, "RPBE": 0.68}, "top": {"HSE06": 1.16, "HISS": 1.21, "LC-ωPBE": 1.36, "r²SCAN": 1.0, "r²SCAN+rVV10": 0.9, "RPBE": 1.38}, "end": {"HSE06": 0.07, "HISS": -0.09, "LC-ωPBE": -0.32, "r²SCAN": 0.0, "r²SCAN+rVV10": -0.09, "RPBE": 0.51}}, "eV over the neutral passivated site alone and a free H atom": {"start": {"HSE06": -1.37, "HISS": -1.36, "LC-ωPBE": -1.25, "r²SCAN": -1.52, "r²SCAN+rVV10": -1.58, "RPBE": -1.34}, "top": {"HSE06": -0.57, "HISS": -0.45, "LC-ωPBE": -0.16, "r²SCAN": -0.84, "r²SCAN+rVV10": -0.9, "RPBE": -0.64}, "end": {"HSE06": -1.66, "HISS": -1.74, "LC-ωPBE": -1.85, "r²SCAN": -1.84, "r²SCAN+rVV10": -1.89, "RPBE": -1.51}}, "reaction_energy_between_the_separated_parts_eV": {"HSE06": 1.73, "HISS": 1.65, "LC-ωPBE": 1.52, "r²SCAN": 1.83, "r²SCAN+rVV10": 1.79, "RPBE": 2.02}, "agreement_of_the_functionals": {"spread_of_the_barrier": "0.41 eV, or 51% of HSE06's barrier", "all_give_the_reaction_energy_one_sign": true}, "paths": {"HSE06": {"distance_along_it_angstrom": [0.0, 1.6, 2.83, 4.62, 6.49, 8.48, 10.31], "uncorrected_energy_eV": [0.0, 0.09, 0.8, 0.14, -0.13, 0.09, -0.28], "lengths_angstrom": {"As99–As104": [2.48, 2.48, 2.84, 2.99, 3.65, 2.81, 4.4], "As101–H248": [2.84, 2.64, 1.74, 1.52, 1.52, 1.52, 1.52], "As104–H249": [3.07, 2.68, 1.79, 1.5, 1.51, 1.51, 1.51], "H248–H249": [0.75, 0.75, 1.01, 2.41, 3.68, 3.47, 3.88]}}, "r²SCAN": {"distance_along_it_angstrom": [0.0, 1.33, 2.44, 4.05, 5.72, 7.18, 8.51], "uncorrected_energy_eV": [0.0, 0.1, 0.68, 0.19, -0.03, 0.0, -0.31], "lengths_angstrom": {"As99–As104": [2.49, 2.49, 2.91, 3.17, 2.85, 3.5, 4.41], "As101–H248": [2.83, 2.51, 1.78, 1.52, 1.52, 1.52, 1.52], "As104–H249": [3.07, 2.55, 1.81, 1.5, 1.5, 1.51, 1.51], "H248–H249": [0.75, 0.75, 0.98, 2.06, 3.44, 3.52, 3.89]}}}, "hydrogen's_vibrations_in_r²SCAN": {"moving_atoms_with_all_others_held": ["H248", "H249"], "harmonic_modes_per_cm": {"start": [315, 368, 448, 531, 665, 4207], "top": [120, 425, 757, 865, 878, 1195], "end": [320, 559, 593, 651, 2083, 2158], "H₂ in the gas": [4437]}, "note": "The top's unstable mode needs atoms that are held here, so it isn't among these, and the top's zero-point term keeps a mode too many.", "zero_point_energy_to_add_eV": {"barrier": {"H": -0.142, "D": -0.101}, "top_over_H₂_in_the_gas": {"H": -0.01, "D": -0.01}, "reverse_barrier": {"H": -0.132, "D": -0.093}, "reaction_energy": {"H": -0.011, "D": -0.007}}}, "rates": {"about": "Estimates as (kT/h) exp(−barrier/kT), with any zero-point term above, and with no entropy or tunnelling. They are for atoms that already lie as at that end, so the supply of a reactant isn't in them. A barrier under 0.15 eV has none, nor has a path with no top between its ends, or an end that is held or that lies over a dip. The isotope ratio is from the harmonic partition functions of the modes above. An error of 0.1 eV is a factor of 18 at 125 °C, and of 6 at 400 °C.", "forward at 125 °C": {"log10_per_second": {"HSE06": 4.6, "HISS": 3.2, "LC-ωPBE": 0.9, "r²SCAN": 6.1, "r²SCAN+rVV10": 6.1, "RPBE": 5.9}, "spread_in_decades": 5.2, "rate_over_that_with_D_for_every_moving_H": 3.6}, "forward at 400 °C": {"log10_per_second": {"HSE06": 8.2, "HISS": 7.4, "LC-ωPBE": 6.0, "r²SCAN": 9.1, "r²SCAN+rVV10": 9.1, "RPBE": 9.0}, "spread_in_decades": 3.1, "rate_over_that_with_D_for_every_moving_H": 2.1}, "reverse at 125 °C": {"log10_per_second": {"HSE06": 0.8, "HISS": -1.7, "LC-ωPBE": -6.7, "r²SCAN": 1.9, "r²SCAN+rVV10": 2.1, "RPBE": 3.6}, "spread_in_decades": 10.3, "rate_over_that_with_D_for_every_moving_H": 2.7}, "reverse at 400 °C": {"log10_per_second": {"HSE06": 6.0, "HISS": 4.5, "LC-ωPBE": 1.6, "r²SCAN": 6.6, "r²SCAN+rVV10": 6.7, "RPBE": 7.6}, "spread_in_decades": 6.0, "rate_over_that_with_D_for_every_moving_H": 1.6}}, "electrons_in_HSE06": {"gap of In₀.₅Ga₀.₅As, eV": 0.52, "start": {"iao_charges": {"H248": 0.05, "H249": -0.01, "As101": -0.22}, "hirshfeld_spins": {"As101": 0.39, "As98": 0.18, "Al135": 0.1}, "localised orbitals over the valence edge of In₀.₅Ga₀.₅As": [{"eV": 0.09, "spin": "up", "filling": 1.0, "largest_shares": {"As101": 0.28, "As98": 0.2, "Al135": 0.09}}, {"eV": 1.15, "spin": "down", "filling": 0.0, "largest_shares": {"As101": 0.25, "As98": 0.13, "Al135": 0.08, "Ga94": 0.05}}]}, "top": {"iao_charges": {"H248": 0.01, "H249": 0.01, "As101": -0.12}, "hirshfeld_spins": {"As99": 0.25, "As101": 0.22, "H249": 0.09, "As98": 0.06}, "localised orbitals over the valence edge of In₀.₅Ga₀.₅As": [{"eV": 0.36, "spin": "down", "filling": 0.0, "largest_shares": {"As99": 0.19, "As101": 0.15, "H249": 0.11, "As104": 0.07}}]}, "end": {"iao_charges": {"H248": 0.0, "H249": 0.0, "As101": -0.12}, "hirshfeld_spins": {"As104": 0.62}, "localised orbitals over the valence edge of In₀.₅Ga₀.₅As": [{"eV": 0.74, "spin": "down", "filling": 0.0, "largest_shares": {"As104": 0.45, "H249": 0.07}}]}}, "ends_in_HSE06": {"start": [{"atom": "H248", "bonds_angstrom": {"H249": 0.754}}, {"atom": "H249", "bonds_angstrom": {"H248": 0.754}}, {"atom": "As101", "bonds_angstrom": {"Ga94": 2.425, "Al236": 2.435, "In93": 2.685}, "bond_angles_degrees": [110.5, 113.7, 124.9]}], "end": [{"atom": "H248", "bonds_angstrom": {"As101": 1.524}}, {"atom": "H249", "bonds_angstrom": {"As104": 1.513}}, {"atom": "As101", "bonds_angstrom": {"H248": 1.524, "Al236": 2.459, "Ga94": 2.464, "In93": 2.695}, "bond_angles_degrees": [91.8, 93.9, 94.4, 113.0, 118.6, 127.3]}]}, "near_atoms_in_HSE06_angstrom": {"start": {"H249": [-1.31, -0.62, 0.43], "H248": [-0.95, 0.04, 0.43], "As104": [1.61, -1.54, 0.28], "O247": [0.53, 0.57, 2.07], "Ga96": [-0.23, -2.24, -1.34], "As101": [-2.17, 2.59, 0.12], "Al225": [-0.74, -0.3, 2.82], "As87": [-1.63, -0.72, -2.72], "As86": [1.05, 2.08, -2.44], "O145": [-2.13, -1.41, 2.63], "Al223": [1.31, 1.85, 2.85], "In93": [-3.36, 0.61, -1.24], "Ga94": [-0.39, 3.68, -1.12], "Al236": [-1.64, 2.53, 2.5], "As103": [-2.45, -3.01, -0.11], "O220": [-1.96, 0.93, 3.21], "O116": [0.02, 3.12, 2.88], "Al171": [-2.15, -3.16, 2.3], "O191": [-0.29, -3.51, 2.77], "Al117": [-3.46, -0.19, 2.98], "As99": [3.57, -3.01, -0.14], "As100": [-4.34, -1.36, 0.23], "Al210": [0.76, -2.72, 4.03], "H105": [3.89, -3.31, 1.32], "O217": [2.47, -2.11, 4.22], "O148": [-3.02, 3.53, 3.13], "As98": [-4.48, 4.33, 0.07]}, "top, those over 0.1 Å from the start": {"H249": [0.0, 0.0, 0.0], "H248": [-0.64, 0.77, 0.03], "As104": [1.18, -1.34, 0.16], "O247": [0.57, 0.58, 2.21], "Ga96": [-0.44, -2.25, -1.47], "As101": [-1.78, 2.08, 0.14], "As87": [-1.78, -0.73, -2.83], "Al223": [1.37, 1.86, 2.94], "In93": [-3.5, 0.52, -1.26], "Al236": [-1.57, 2.48, 2.58], "O220": [-1.92, 0.92, 3.35], "As100": [-4.42, -1.43, 0.24], "As98": [-4.49, 4.22, 0.11]}, "end, those over 0.1 Å from the start": {"H249": [1.61, -2.01, 0.82], "H248": [-0.62, 1.1, 0.13], "As104": [1.0, -1.02, -0.15], "O247": [0.61, 0.39, 2.17], "Ga96": [-0.67, -2.24, -1.48], "As101": [-1.72, 2.15, 0.13], "Al225": [-0.74, -0.35, 2.93], "As87": [-1.83, -0.65, -2.86], "As86": [1.06, 2.15, -2.51], "Al223": [1.35, 1.75, 2.9], "In93": [-3.47, 0.61, -1.22], "As103": [-2.57, -3.04, -0.07], "O116": [0.07, 3.03, 2.9], "As99": [4.45, -3.68, 0.47], "H105": [3.6, -2.54, 0.99]}}, "other_routes_in_r²SCAN": ["Its top lies 0.11 eV over the given one's."], "run_times": ["r²SCAN relaxation in our DFT code (247 atoms): 162 s on 16 vCPUs (AMD EPYC).", "r²SCAN single point with a search for lower states in our DFT code, 5 runs (246 to 248 atoms): 108 to 448 s each on 32 vCPUs (AMD EPYC, Intel Xeon).", "sketches of the reaction's routes from a model of springs: 5 s on 2 vCPUs (AMD EPYC).", "searches for saddles and their ends with a learned potential, and not DFT (248 atoms): 19 s on one shared H100.", "r²SCAN single point in our DFT code, 2 runs (248 atoms): 163 to 232 s each on 16 vCPUs (AMD EPYC, Intel Xeon).", "r²SCAN relaxation of a reaction's end in our DFT code, 5 runs (246 to 248 atoms): 391 to 715 s each on 16 vCPUs (AMD EPYC, Intel Xeon).", "r²SCAN elastic band in our DFT code, 2 runs (248 atoms): 1,376 to 2,980 s each on 32 vCPUs (AMD EPYC, Intel Xeon).", "HSE06 relaxation in our DFT code (247 atoms): 280 s on 32 vCPUs (AMD EPYC).", "HSE06 single point with a search for lower states in our DFT code, 5 runs (246 to 248 atoms): 52 to 67 s each on one H200.", "HSE06 relaxation of a reaction's end in our DFT code, 3 runs (246 to 248 atoms): 31 to 34 s each on one H200.", "HSE06 elastic band in our DFT code (248 atoms): 417 s on one H200.", "HISS single point with a search for lower states in our DFT code, 5 runs (246 to 248 atoms): 63 to 81 s each on one H200.", "RPBE single point with a search for lower states in our DFT code, 5 runs (246 to 248 atoms): 78 to 333 s each on 32 vCPUs (AMD EPYC, Intel Xeon).", "r²SCAN+rVV10 single point with a search for lower states in our DFT code, 5 runs (246 to 248 atoms): 88 to 449 s each on 32 vCPUs (AMD EPYC, Intel Xeon).", "LC-ωPBE single point with a search for lower states in our DFT code, 5 runs (246 to 248 atoms): 117 to 245 s each on one H200.", "r²SCAN displacements of hydrogen in our DFT code, 3 runs (248 atoms): 1,034 to 1,884 s each on 16 vCPUs (AMD EPYC, Intel Xeon)."]}